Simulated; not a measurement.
{"formula": "ZrO2", "space_group": "P4_2/nmc", "property": "vacancy", "of": {"defect": "Zr vacancy", "charge": 0}, "method": {"name": "r²SCAN supercell, relaxed in a fixed cell", "program": "dft", "known_error": "In 25 pure metals the vacancy's energy was 0.3 eV from the measured one on average and up to 1.1 eV off, and five vacancies other than O's in compounds with a gap were 0.2 to 1.1 eV too low; no alloy or metallic compound was checked, and of magnetic compounds only two oxides, whose O vacancies were 0.3 and 0.9 eV too high."}, "notes": ["It is in a supercell of 96 atoms that repeats every 10.5 Å.", "In the compound the chemical potential of Zr is at most its element's, and wherever it is lower, the vacancy costs less by as much.", "Only the neutral defect was calculated, though in a crystal with a gap a charged one may cost less.", "The remaining notes are on the crystal's structure and ground state.", "The gap in r²SCAN is typically 20 to 30% too narrow, by our tests."], "caution": "Some of these results are doubtful; see the notes after them.", "structure": {"origin_choice": 2, "cell": {"a": 3.601, "c": 5.228}, "sites": [["Zr", "2a", 0.75, 0.25, 0.75], ["O", "4d", 0.25, 0.25, 0.0532]], "relaxed_in": "r²SCAN", "starting_structure": "a calculated one from the Materials Project"}, "values": {"formation_energy_with_its_atom_put_in_its_element_eV": 15.11, "the_same_with_no_atom_moved_eV": 18.25, "element_as": "ω-Zr (space group P6/mmm, lower in r²SCAN than its usual form)", "change_of_net_moment_muB": 2.0}, "ground_state": {"method": "r²SCAN", "program": "dft", "energy_above_hull_meV_per_atom": 27, "magnetic_order": "none"}, "notes_on_the_results": {"notes": ["Relaxing moves the nearest atoms: 8 O by between 1.04 Å inwards and 0.39 Å outwards. The distances that shorten by 0.4 Å or more, to under 3.6 Å, are 1 O–O from 3.27 to 1.20 Å, 2 O–Zr from 4.06 to 3.60 Å, 2 O–O from 3.27 to 2.85 Å, 2 O–O from 3.60 to 2.95 Å, 4 O–O from 3.60 to 3.14 Å and 2 O–O from 4.45 to 3.44 Å.", "The crystal's gap in r²SCAN is 4.60 eV, and the vacancy leaves 2.0 empty states in it, about 2.0 eV above the valence band.", "Many real oxides, nitrides and halides trap a hole on one or two anions beside a cation's vacancy, and a functional without exact exchange tends to spread it. So such a vacancy's empty levels may lie much deeper in the gap, and nothing here shows that it is a shallow acceptor.", "One Zr lies 7.2 Å away, about as far as the supercell reaches, yet its bond to one O, which is 5.6 Å from the defect, goes from 2.40 to 2.59 Å. So the distortion may be that of the defect and its copies together, and a lone one's may differ. A learned potential (PET-OMat) gave DFT its first guess. It also pushed the atoms around this vacancy to look for other minima, and the lowest that it reached in that way led DFT to the form that counts. Such a search can miss a still lower one. Six further starting structures for DFT had a new bond or two between the vacancy's anions. Those gave no clearly lower form. Also relaxed: the same site from a starting structure with bonded anions, 0.98 eV higher (its largest move is O's 1.36 Å, its shortest new contact is O–O at 1.44 Å and its highest filled level lies about 0.6 eV above the valence band); the same site from a starting structure with bonded anions, 1.10 eV higher (its largest move is O's 1.43 Å, its shortest new contact is O–O at 1.45 Å and its highest filled level lies about 0.6 eV above the valence band); the same site from a starting structure with bonded anions, 1.62 eV higher (its largest move is O's 1.16 Å, its shortest new contact is O–O at 1.45 Å and its highest filled level lies about 0.6 eV above the valence band); the same site from a starting structure with bonded anions, 1.88 eV higher; the same site from the undistorted crystal, 2.07 eV higher.", "The remaining notes are on the crystal's structure and ground state.", "The crystal lies 27 meV per atom above another structure of this formula, a measured one (COD 2300296) in space group P2_1/c."]}, "run_times": {"this_property": ["The learned potential PET-OMat, relaxations of a supercell with a vacancy (95 atoms, 1 defect position): 85 s on 16 vCPUs (AMD EPYC).", "r²SCAN relaxation in a fixed cell, 13 runs (2×2×2 k-mesh): from 40 s (96 atoms, 5 steps) to 3.4 min (95 atoms, 19 steps) on 16 vCPUs (AMD EPYC), summing to 20 min.", "r²SCAN single point, 24 runs (95 atoms, spin-polarised): from 30 s (2×2×2 k-mesh) to 1.9 min (3×3×3 k-mesh) on 16 vCPUs (AMD EPYC), summing to 23 min.", "r²SCAN single point, 2 runs (6 atoms): 5 s (128 k-points) and 6 s (432 k-points) on 4 vCPUs (AMD EPYC).", "Together these used 12 vCPU-hours.", "Its runs, timed or not, include those on the perfect crystal, but not any shared ones behind its element's energy."]}}